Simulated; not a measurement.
{"formula": "Cu3(C5H3O2N2)2(N3)4", "space_group": "P2_1/c", "property": "a calculation that gave no result", "of": {"calculation": "magnetocrystalline anisotropy", "settings": {"functional": "r2SCAN", "self-consistent": false}}, "method": {"name": "magnetocrystalline anisotropy, for the crystal as relaxed in r²SCAN+rVV10", "program": "dft"}, "notes": ["The remaining notes are on the crystal's structure and ground state.", "r²SCAN makes azides too stable beside N₂. So an azide can seem stable though the real one would release energy by giving off N₂.", "Without a U, the gap in r²SCAN+rVV10 of a compound with moments on an open d shell can be several times too narrow.", "r²SCAN+rVV10 can choose the wrong magnetic order, or give one to a crystal that really has none."], "structure": {"cell": {"a": 7.354, "b": 14.802, "c": 9.167, "beta": 122.14}, "sites": [["Cu", "2a", 0, 0, 0], ["Cu", "4e", 0.1386, 0.0164, 0.705], ["C", "4e", 0.2348, 0.6698, 0.6655], ["C", "4e", 0.3855, 0.1772, 0.6911], ["C", "4e", 0.4217, 0.7198, 0.7583], ["C", "4e", 0.4318, 0.5474, 0.6765], ["C", "4e", 0.4404, 0.0467, 0.1178], ["O", "4e", 0.2724, 0.0911, 0.0346], ["O", "4e", 0.3747, 0.5705, 0.3481], ["N", "4e", 0.0499, 0.0451, 0.2348], ["N", "4e", 0.066, 0.1261, 0.254], ["N", "4e", 0.0787, 0.596, 0.968], ["N", "4e", 0.0856, 0.2028, 0.2724], ["N", "4e", 0.2421, 0.5833, 0.6263], ["N", "4e", 0.2606, 0.5958, 1.0011], ["N", "4e", 0.3824, 0.091, 0.7336], ["N", "4e", 0.4382, 0.5975, 0.0423], ["H", "4e", 0.0781, 0.6972, 0.6251], ["H", "4e", 0.2318, 0.2108, 0.6173], ["H", "4e", 0.4172, 0.7109, 0.2935]], "relaxed_in": "r²SCAN+rVV10", "starting_structure": "a measured one from the Crystallography Open Database"}, "ground_state": {"method": "r²SCAN+rVV10", "program": "dft", "energy_above_hull_meV_per_atom": 362, "magnetic_order": "antiferromagnetic"}, "notes_on_the_results": {"notes": ["The anisotropy is not settled, since second variation couldn't be solved, and self-consistent runs alone aren't made for an order of so low a symmetry. The finest k-mesh has 6 points, with a smearing of 0.05 eV.", "The remaining notes are on the crystal's structure and ground state.", "Its volume ends 6% smaller than in the measured structure from which it began. The calculation leaves out thermal and zero-point expansion."]}, "run_times": {"this_calculation": ["r²SCAN single point with force-theorem magnetic anisotropy, stopped by an error (156 atoms, 6 k-points, spin-polarised): 20 min on 16 vCPUs (AMD EPYC).", "r²SCAN single point (156 atoms, 6 k-points, spin-polarised): 2.0 min on 16 vCPUs (AMD EPYC).", "pymatgen, Ewald sums of magnetic dipoles: 2 s on 4 vCPUs (AMD EPYC).", "Together these used 5.8 vCPU-hours."]}}